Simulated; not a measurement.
{"formula": "Li2Mo2O5(SeO3)2", "space_group": "Pmn2_1", "property": "relaxed structure and ground state", "method": {"name": "PBE", "program": "VASP 6.6.1", "in_general": "The crystal is relaxed with density functional theory in VASP, a plane-wave PAW code, using PBE, a GGA functional, with spin. DFT starts from a learned potential's guess (PET-MAD or PET-OMat) where that lies near the starting structure, and from the starting structure too where the guess goes far. A few collinear magnetic orders are tried wherever a moment survives, and the relaxation keeps the starting symmetry unless such an order lowers it. All this is at 0 K, for perfectly ordered crystals, without zero-point energy, spin–orbit coupling, a Hubbard U or long-range dispersion forces. VASP gives the energies, forces and stresses, and our own optimiser moves the atoms and the cell, with the stress corrected for the finite cutoff."}, "structure": {"cell": {"a": 8.417, "b": 17.017, "c": 19.649}, "sites": [["Li", "2a", 0, 0.0055, 0], ["Li", "2a", 0, 0.0149, 0.4851], ["Li", "2a", 0, 0.493, 0.2544], ["Li", "2a", 0, 0.4983, 0.7308], ["Li", "4b", 0.2299, 0.3377, 0.4927], ["Li", "4b", 0.2308, 0.1637, 0.2409], ["Li", "4b", 0.2328, 0.6726, 0.4882], ["Li", "4b", 0.2314, 0.8357, 0.2441], ["Mo", "4b", 0.2007, 0.8615, 0.5717], ["Mo", "4b", 0.2017, 0.8429, 0.0618], ["Mo", "4b", 0.2029, 0.0022, 0.8445], ["Mo", "4b", 0.2034, 0.6487, 0.8163], ["Mo", "4b", 0.2054, 0.4902, 0.0943], ["Mo", "4b", 0.2057, 0.3502, 0.814], ["Se", "2a", 0, 0.0101, 0.2236], ["Se", "2a", 0, 0.1705, 0.8773], ["Se", "2a", 0, 0.2391, 0.3891], ["Se", "2a", 0, 0.2614, 0.6352], ["Se", "2a", 0, 0.2639, 0.1147], ["Se", "2a", 0, 0.4625, 0.9269], ["Se", "2a", 0, 0.5204, 0.4707], ["Se", "2a", 0, 0.657, 0.121], ["Se", "2a", 0, 0.7071, 0.6779], ["Se", "2a", 0, 0.7792, 0.3669], ["Se", "2a", 0, 0.7995, 0.9198], ["Se", "2a", 0, 0.9822, 0.6776], ["O", "2a", 0, 0.0045, 0.7636], ["O", "2a", 0, 0.0076, 0.8944], ["O", "2a", 0, 0.1024, 0.2509], ["O", "2a", 0, 0.1812, 0.6816], ["O", "2a", 0, 0.2666, 0.8486], ["O", "2a", 0, 0.2722, 0.0315], ["O", "2a", 0, 0.3138, 0.4435], ["O", "2a", 0, 0.4004, 0.7931], ["O", "2a", 0, 0.4798, 0.0134], ["O", "2a", 0, 0.4941, 0.1415], ["O", "2a", 0, 0.6018, 0.7865], ["O", "2a", 0, 0.6143, 0.4932], ["O", "2a", 0, 0.7263, 0.8593], ["O", "2a", 0, 0.7518, 0.0907], ["O", "2a", 0, 0.7876, 0.6247], ["O", "2a", 0, 0.8011, 0.2848], ["O", "2a", 0, 0.8906, 0.0326], ["O", "2a", 0, 0.9142, 0.5512], ["O", "4b", 0.1557, 0.1942, 0.1343], ["O", "4b", 0.1559, 0.2477, 0.5731], ["O", "4b", 0.1564, 0.2588, 0.3301], ["O", "4b", 0.1577, 0.7294, 0.7317], ["O", "4b", 0.1571, 0.4752, 0.5178], ["O", "4b", 0.1567, 0.6149, 0.0761], ["O", "4b", 0.1585, 0.963, 0.2689], ["O", "4b", 0.1598, 0.3981, 0.9181], ["O", "4b", 0.1598, 0.7105, 0.3778], ["O", "4b", 0.1608, 0.1312, 0.8331], ["O", "4b", 0.1633, 0.9189, 0.6719], ["O", "4b", 0.1636, 0.7721, 0.9694], ["O", "4b", 0.1712, 0.9862, 0.4125], ["O", "4b", 0.1708, 0.0904, 0.5255], ["O", "4b", 0.172, 0.4112, 0.2705], ["O", "4b", 0.1721, 0.0682, 0.0401], ["O", "4b", 0.1716, 0.573, 0.2932], ["O", "4b", 0.174, 0.4921, 0.6633], ["O", "4b", 0.1977, 0.8689, 0.1468], ["O", "4b", 0.1991, 0.7891, 0.5101], ["O", "4b", 0.2151, 0.9032, 0.8268], ["O", "4b", 0.2192, 0.6133, 0.8984], ["O", "4b", 0.2319, 0.2871, 0.7459], ["O", "4b", 0.2336, 0.3908, 0.0797]], "relaxed_in": "PBE", "starting_structure": "a measured one from the Crystallography Open Database", "before_relaxation": {"space_group": "Pmn2_1", "cell": {"a": 8.269, "b": 16.655, "c": 19.232}, "sites": [["Li", "2a", 0, 0.0016, 0], ["Li", "2a", 0, 0.0117, 0.4862], ["Li", "2a", 0, 0.4912, 0.2506], ["Li", "2a", 0, 0.4953, 0.7346], ["Li", "4b", 0.216, 0.3392, 0.4954], ["Li", "4b", 0.223, 0.1666, 0.2443], ["Li", "4b", 0.234, 0.6741, 0.4864], ["Li", "4b", 0.235, 0.838, 0.2448], ["Mo", "4b", 0.2011, 0.8625, 0.5733], ["Mo", "4b", 0.2022, 0.8428, 0.0637], ["Mo", "4b", 0.2037, 0.0024, 0.8477], ["Mo", "4b", 0.2042, 0.6478, 0.8172], ["Mo", "4b", 0.2061, 0.4896, 0.0961], ["Mo", "4b", 0.2066, 0.3508, 0.8149], ["Se", "2a", 0, 0.0107, 0.2245], ["Se", "2a", 0, 0.1726, 0.8814], ["Se", "2a", 0, 0.2366, 0.3904], ["Se", "2a", 0, 0.2642, 0.6385], ["Se", "2a", 0, 0.2661, 0.1167], ["Se", "2a", 0, 0.4655, 0.9284], ["Se", "2a", 0, 0.5183, 0.4701], ["Se", "2a", 0, 0.6584, 0.1257], ["Se", "2a", 0, 0.7058, 0.6767], ["Se", "2a", 0, 0.7807, 0.3693], ["Se", "2a", 0, 0.7983, 0.9206], ["Se", "2a", 0, 0.9834, 0.6806], ["O", "2a", 0, 0.0039, 0.7673], ["O", "2a", 0, 0.0078, 0.8986], ["O", "2a", 0, 0.1024, 0.2551], ["O", "2a", 0, 0.1826, 0.6853], ["O", "2a", 0, 0.2693, 0.8493], ["O", "2a", 0, 0.274, 0.0322], ["O", "2a", 0, 0.3126, 0.4442], ["O", "2a", 0, 0.4021, 0.7925], ["O", "2a", 0, 0.4801, 0.0161], ["O", "2a", 0, 0.4916, 0.1455], ["O", "2a", 0, 0.5989, 0.7867], ["O", "2a", 0, 0.613, 0.4939], ["O", "2a", 0, 0.7242, 0.8604], ["O", "2a", 0, 0.7544, 0.0942], ["O", "2a", 0, 0.7878, 0.6239], ["O", "2a", 0, 0.8003, 0.2857], ["O", "2a", 0, 0.8915, 0.0326], ["O", "2a", 0, 0.9177, 0.5523], ["O", "4b", 0.1546, 0.1971, 0.1355], ["O", "4b", 0.1548, 0.2505, 0.578], ["O", "4b", 0.1555, 0.2572, 0.3317], ["O", "4b", 0.1561, 0.7279, 0.7305], ["O", "4b", 0.1567, 0.4736, 0.5182], ["O", "4b", 0.1572, 0.616, 0.0809], ["O", "4b", 0.157, 0.9625, 0.2691], ["O", "4b", 0.159, 0.4019, 0.92], ["O", "4b", 0.1586, 0.7119, 0.3798], ["O", "4b", 0.1604, 0.1331, 0.8372], ["O", "4b", 0.1613, 0.92, 0.6756], ["O", "4b", 0.162, 0.7701, 0.9706], ["O", "4b", 0.1678, 0.9822, 0.4151], ["O", "4b", 0.1704, 0.0925, 0.5247], ["O", "4b", 0.1696, 0.4099, 0.2693], ["O", "4b", 0.1714, 0.065, 0.0435], ["O", "4b", 0.1712, 0.5716, 0.2944], ["O", "4b", 0.172, 0.4907, 0.6656], ["O", "4b", 0.1996, 0.873, 0.1486], ["O", "4b", 0.2009, 0.7931, 0.5076], ["O", "4b", 0.217, 0.902, 0.8334], ["O", "4b", 0.2223, 0.6094, 0.8992], ["O", "4b", 0.2358, 0.2891, 0.7452], ["O", "4b", 0.2369, 0.3889, 0.0828]]}}, "values": {"volume_Å3_per_atom": 13.8, "density_g_per_cm3": 3.82, "formation_energy_eV_per_atom": -1.615, "band_gap_eV": 2.35, "least_direct_gap_eV": 2.37, "magnetic_order": "none"}, "measured": ["The calculation began from the structure of COD 4330274 (Inorganic Chemistry, 2012, doi:10.1021/ic301334c)."], "notes_on_the_results": {"notes": ["Relaxed Li₂Mo₂O₅(SeO₃)₂: space group Pmn2_1, 204 atoms in the primitive cell, 13.80 Å³ per atom, 3.82 g/cm³", "Neighbours: Li1 and Li4 have 4 O at 1.96 to 2.08 Å [LiO₄ tetrahedron, angles 95 to 114°]. Li2 and Li3 have 5 O at 2.03 to 2.22 Å [LiO₅ square pyramid]. Li5, Li6 and Li7 have 6 O at 2.04 to 2.58 Å. Li8 has 6 O (5 at 2.01 to 2.30 and 1 at 2.59 Å). Mo1, Mo3 and Mo6 have 6 O (2 at 1.72 to 1.73, 2 at 1.95 to 1.98 and 2 at 2.22 to 2.35 Å, the nearest two 102 to 104° apart) [MoO₆ octahedron, uneven bonds, angles 71 to 104°]. Mo2, Mo4 and Mo5 have 6 O (2 at 1.72 to 1.73 and 4 at 1.96 to 2.37 Å, the nearest two 103 to 104° apart) [MoO₆ octahedron, uneven bonds, angles 71 to 104°]. Se1, Se2, Se3, Se4, Se5, Se6, Se7, Se8, Se9, Se10, Se11 and Se12 have 3 O at 1.64 to 1.81 Å [SeO₃ trigonal pyramid]. O1, O5, O9, O13, O14 and O15 have 1 Se at 1.72 to 1.73 Å and 2 Mo at 2.32 to 2.37 Å. O2, O8, O10, O11, O17 and O18 have 2 Mo at 1.95 to 1.98 Å and 1 Li at 2.06 to 2.22 Å. O3, O7, O12 and O16 have 1 Se at 1.66 Å and 2 Li at 2.19 to 2.21 Å. O4 and O6 have 1 Se at 1.64 Å and 2 Li at 2.58 to 2.59 Å. O19, O20, O21, O23, O25 and O27 have 1 Se at 1.79 to 1.81 Å, 1 Mo at 1.97 to 1.99 Å (Se–O–Mo 128 to 134°) and 1 Li at 2.25 to 2.47 Å. O22, O24, O26, O28, O29 and O30 have 1 Se at 1.74 to 1.75 Å, 1 Li at 2.04 to 2.15 Å and 1 Mo at 2.19 to 2.23 Å. O31, O32, O33, O34, O35, O36, O37, O38, O39, O40, O41 and O42 have 1 Mo at 1.72 to 1.73 Å and 1 Li at 1.96 to 2.13 Å. The shortest Mo–Mo distance is 3.38 Å, Li–Mo 3.40 Å and Li–Li 3.87 Å.", "Formation energy: −1.615 eV per atom, from bcc Li (space group Im-3m), bcc Mo (space group Im-3m), trigonal Se (space group P3_121) and O₂ molecules.", "Magnetism: no moments survive from a start with parallel spins.", "Band gap (PBE): 2.35 eV, indirect, from Γ to the zone-boundary point k = (0.5, 0.5, 0). The least direct gap is 2.37 eV, at the zone-boundary point k = (0.5, 0.5, 0). Here k is in the reciprocal axes of the conventional cell."]}, "run_times": {"this_calculation": ["The learned potential PET-MAD, first guess at the structure, which DFT may not use (204 atoms): 54 s on 4 vCPUs (Intel Xeon).", "VASP, PBE single point, 2 runs (204 atoms): 1.9 h (4 k-points, spin-polarised, light settings) and 4.4 h (8 k-points) on 32 vCPUs (AMD EPYC).", "The learned potential PET-OMat, finite-difference Hessian to precondition DFT's relaxation (204 atoms): 3.2 min on 4 vCPUs (AMD EPYC).", "VASP, PBE relaxation (204 atoms, 4 k-points, 7 steps): 8.2 h on 32 vCPUs (AMD EPYC).", "VASP, PBE single point with band energies (204 atoms, 4 k-points, bands at 36 k-points): 8.2 h on 32 vCPUs (Intel Xeon).", "Together these used 726 vCPU-hours."]}}